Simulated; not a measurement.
{"material": "amorphous SiO₂/largely crystalline HfO₂ with an oxide layer of 75% Nb and 25% Ca", "family": "dipole layers between amorphous silica and largely crystalline hafnia", "design": {"dopant": "Ca", "codopant": "Nb", "share": 75}, "added_cations_1e14_per_cm2": {"Ca": 1.81, "Nb": 5.44}, "method": "Learned potentials made this structure. NEP89 quenched the two films, and PET-MAD relaxed them, and then, with every mass set to 25 u, melted the middle of the stack at 5000 K, held it at 3200 K for 4.5 ps, cooled it to 1400 K in 9 ps and then to 100 K, and relaxed it. r²SCAN at 500 eV (PAW, Γ point, dipole correction) then relaxed it for up to 12 steps, towards 0.12 eV/Å. Atoms tagged 0 stayed where the potentials put them, and those tagged 2 moved as one body. The undoped stacks' and crystalline oxides' values were calculated beforehand in the DFT code, with the same PAW files. A threshold shift is the vacuum step of a blank, which is the same stack with a layer of HfO₂, less this stack's.", "check_against_measurements": "This method missed its check: for six elements, differences between mean shifts were 0.32 V off, where 0.25 was allowed and predicting no change gives 0.44. That supports a large change's direction, and not its size. The other quantities are unchecked. No measured shift was compared for Ca. No measured shift was compared for Nb.", "limits": "There is no silicon channel, gate metal or fixed charge, and the layer was put at the interface by hand. The potentials have no explicit long-range electrostatics. PET-MAD's energies favour large dipoles more than r²SCAN's do, so it probably exaggerates differences between layers. The slab's free faces can set its gap. The melt's height is fixed by an assumed volume for each oxide, which the added thickness mostly repeats.", "note": "This is one small glass. Its step scatters from glass to glass by 0.6 to 1.2 V, depending on the layer, so only the mean of many is a prediction. A state's shares are as the DFT code divides it among the atoms, and another division would give other shares.", "zero_of_the_shifts": "The blank only adds HfO₂ to HfO₂, which should shift nothing, yet its vacuum step lies 0.26 ± 0.05 V from that of the stack with no layer, for an unknown cause. So the zero of these shifts is unsure by about that much, and those from the blank were mostly more negative than the measured ones.", "threshold_shift_of_all_cells_V": {"mean": -0.289, "standard_error": 0.073, "cells": 126, "mean_from_the_stack_with_no_layer": -0.029}, "r2SCAN": {"vacuum_step_hafnia_less_silica_eV": -1.121, "slab_gap_eV": 3.293, "highest_filled_state_shares": {"O": 0.94, "Si": 0.0, "Hf": 0.05, "Nb": 0.0, "Ca": 0.0}, "lowest_empty_state_shares": {"O": 0.31, "Si": 0.03, "Hf": 0.0, "Nb": 0.65, "Ca": 0.01}, "threshold_shift_V": -0.701, "largest_force_left_eV_per_angstrom": 0.104, "dopants": {"Ca": {"effective_coordination_number": 5.48, "oxygen_bond_angstrom": 2.399, "share_of_its_oxygens_on_Si": 0.4, "share_of_its_oxygens_on_Hf": 0.4}, "Nb": {"effective_coordination_number": 4.75, "oxygen_bond_angstrom": 1.921, "share_of_its_oxygens_on_Si": 0.25, "share_of_its_oxygens_on_Hf": 0.61}}, "Si_O_Si_bridges": 43, "oxygens_on_one_Si": 10, "O_O_bonds": 0}, "structure_from_the_learned_potentials": {"cell_angstrom": [10.5, 10.5, 29.0], "elements": "O O Si O O O O O O Si Si Si Si O O Si O Si O O O Si Si O O Si O O Si O O O O Si O Si Si O O Si O O O O O O O O Si O O O Si O O O O Si Si Si Si O Si Si O O O O O Si O O Hf O O Hf O Hf Hf O O O Hf Hf O O Hf O Hf O Hf O O O Hf O Hf O O O O O Hf O O O O O O O O O O O O O O O O Hf O O Hf Hf O O O Hf O O Hf Hf O O O Hf O O Hf Hf O Hf Hf Hf O O O O Nb O O O O O O O Nb Ca Nb O Nb O O Nb O O O Nb Ca", "tags": "1100100101001000111011101110101010011110011010010110010101100001001110102121212121212111222222121111122122221112111121111112112222112222122121221111111111111111111111111", "positions_angstrom": [[2.275, 3.865, 14.502], [4.413, 8.787, 9.594], [0.344, 5.976, 5.966], [9.718, 9.804, 5.155], [4.204, 1.972, 9.612], [4.152, 6.838, 7.653], [7.251, 0.693, 5.039], [8.884, 4.57, 11.27], [0.529, 8.757, 7.274], [6.653, 0.734, 10.683], [0.458, 9.596, 8.646], [3.5, 6.407, 6.226], [5.622, 4.882, 11.73], [6.832, 5.11, 6.516], [0.654, 3.058, 7.698], [5.507, 4.121, 6.385], [7.022, 10.232, 9.498], [10.344, 8.428, 10.74], [7.94, 5.59, 8.951], [6.113, 8.684, 7.659], [9.639, 9.52, 9.698], [5.362, 3.052, 9.383], [8.23, 5.864, 10.539], [4.323, 5.068, 5.77], [3.098, 10.095, 13.406], [3.848, 0.442, 14.572], [1.986, 6.393, 13.246], [5.189, 3.599, 7.893], [0.535, 2.113, 8.988], [5.562, 2.706, 5.513], [6.813, 5.986, 11.404], [8.28, 10.356, 7.243], [7.736, 0.769, 11.857], [6.818, 10.139, 7.926], [4.544, 0.043, 5.123], [3.034, 1.782, 10.678], [5.949, 2.764, 14.018], [2.828, 0.182, 10.826], [1.22, 8.544, 9.74], [5.759, 1.071, 5.676], [3.595, 9.379, 7.273], [4.209, 5.325, 12.43], [6.634, 2.22, 9.973], [9.48, 6.137, 6.896], [3.148, 2.73, 12.008], [8.721, 3.647, 7.247], [3.735, 7.748, 5.264], [0.225, 8.646, 12.293], [0.486, 8.895, 5.639], [9.852, 2.53, 10.027], [4.638, 9.851, 15.514], [1.92, 6.02, 6.444], [4.563, 8.34, 8.077], [9.608, 2.369, 12.674], [1.916, 9.595, 5.195], [5.178, 4.373, 10.271], [0.292, 7.362, 5.07], [4.058, 9.601, 10.933], [8.439, 1.334, 13.19], [8.717, 0.44, 5.771], [3.476, 9.358, 5.645], [0.119, 4.393, 5.488], [10.071, 3.192, 6.482], [9.94, 3.373, 11.435], [9.642, 1.796, 5.77], [0.574, 0.648, 8.27], [3.723, 8.318, 11.862], [1.772, 2.385, 9.93], [7.39, 2.053, 14.188], [8.234, 5.179, 7.384], [9.299, 7.09, 10.762], [5.866, 0.78, 7.272], [6.687, 5.904, 22.434], [10.153, 5.784, 20.331], [4.938, 7.017, 22.143], [1.708, 4.454, 16.479], [6.686, 4.531, 23.906], [4.749, 4.104, 19.967], [1.44, 3.24, 23.534], [6.95, 8.488, 19.623], [3.189, 4.531, 23.905], [6.56, 0.397, 20.343], [8.438, 8.49, 23.53], [2.9, 9.6, 16.872], [1.441, 9.745, 21.947], [1.797, 2.893, 17.995], [8.099, 3.784, 19.694], [10.155, 3.247, 19.654], [3.187, 5.904, 22.432], [3.187, 9.781, 23.906], [10.188, 0.657, 22.43], [10.188, 4.533, 23.907], [3.188, 2.09, 23.961], [6.688, 7.34, 23.959], [1.312, 9.447, 19.801], [1.439, 4.495, 21.95], [8.575, 7.095, 19.598], [4.751, 7.384, 14.299], [6.292, 6.409, 16.382], [3.015, 3.015, 20.192], [5.622, 3.705, 15.255], [8.436, 4.495, 21.951], [8.438, 3.24, 23.534], [3.072, 5.615, 20.327], [10.188, 2.092, 23.958], [3.187, 7.34, 23.957], [4.938, 1.769, 22.144], [10.188, 7.343, 23.958], [8.589, 9.546, 17.799], [10.164, 3.509, 16.837], [1.83, 8.336, 18.088], [8.436, 9.745, 21.946], [9.966, 8.56, 19.923], [10.379, 0.501, 20.133], [8.952, 6.546, 17.755], [1.676, 0.387, 18.22], [8.437, 7.02, 22.142], [4.575, 2.963, 18.144], [2.65, 0.812, 15.639], [8.394, 10.277, 19.673], [3.155, 0.446, 20.33], [8.475, 1.632, 18.751], [10.374, 1.808, 18.071], [6.688, 0.654, 22.433], [7.18, 8.992, 15.49], [8.455, 5.496, 14.876], [10.187, 9.783, 23.9], [1.439, 8.49, 23.53], [4.938, 9.742, 21.949], [1.439, 1.772, 22.143], [5.491, 4.632, 16.961], [1.233, 4.425, 19.875], [4.939, 4.493, 21.948], [6.689, 2.09, 23.96], [6.688, 9.781, 23.905], [4.938, 8.488, 23.532], [4.409, 8.124, 17.371], [8.438, 1.771, 22.142], [3.188, 0.654, 22.434], [3.216, 6.742, 18.555], [1.438, 7.02, 22.141], [5.121, 9.484, 19.827], [10.187, 5.905, 22.434], [4.939, 3.239, 23.532], [10.133, 0.711, 16.385], [6.416, 3.079, 20.214], [7.247, 5.672, 20.202], [4.328, 0.125, 18.189], [5.651, 8.034, 15.849], [5.012, 5.632, 18.73], [10.066, 8.531, 15.346], [7.554, 4.24, 17.696], [9.089, 0.155, 14.047], [3.475, 8.297, 19.957], [4.797, 1.607, 13.999], [0.83, 4.152, 11.886], [9.061, 5.131, 16.502], [10.179, 6.798, 13.849], [3.215, 1.685, 18.774], [3.531, 5.344, 16.666], [3.103, 7.897, 13.588], [1.538, 5.552, 18.257], [6.103, 3.618, 12.639], [2.511, 4.398, 12.801], [0.374, 5.7, 15.771], [5.312, 0.073, 11.356], [2.257, 8.498, 15.189], [8.953, 9.772, 15.968], [0.827, 10.232, 13.997]]}, "structure_after_r2SCAN": {"cell_angstrom": [10.5, 10.5, 29.0], "elements": "O O Si O O O O O O Si Si Si Si O O Si O Si O O O Si Si O O Si O O Si O O O O Si O Si Si O O Si O O O O O O O O Si O O O Si O O O O Si Si Si Si O Si Si O O O O O Si O O Hf O O Hf O Hf Hf O O O Hf Hf O O Hf O Hf O Hf O O O Hf O Hf O O O O O Hf O O O O O O O O O O O O O O O O Hf O O Hf Hf O O O Hf O O Hf Hf O O O Hf O O Hf Hf O Hf Hf Hf O O O O Nb O O O O O O O Nb Ca Nb O Nb O O Nb O O O Nb Ca", "tags": "1100100101001000111011101110101010011110011010010110010101100001001110102121212121212111222222121111122122221112111121111112112222112222122121221111111111111111111111111", "positions_angstrom": [[2.394, 3.918, 14.464], [4.42, 8.851, 9.57], [0.344, 5.976, 5.966], [9.718, 9.804, 5.155], [4.236, 1.972, 9.605], [4.152, 6.838, 7.653], [7.251, 0.693, 5.039], [8.918, 4.61, 11.234], [0.529, 8.757, 7.274], [6.693, 0.737, 10.684], [0.458, 9.596, 8.646], [3.5, 6.407, 6.226], [5.701, 4.915, 11.7], [6.832, 5.11, 6.516], [0.654, 3.058, 7.698], [5.507, 4.121, 6.385], [7.05, 10.234, 9.494], [10.381, 8.444, 10.722], [7.952, 5.608, 8.94], [6.113, 8.684, 7.659], [9.656, 9.547, 9.71], [5.392, 3.056, 9.382], [8.264, 5.904, 10.518], [4.323, 5.068, 5.77], [3.335, 10.057, 13.304], [4.054, 0.473, 14.438], [2.102, 6.416, 13.239], [5.189, 3.599, 7.893], [0.553, 2.113, 8.982], [5.562, 2.706, 5.513], [6.849, 6.052, 11.366], [8.28, 10.356, 7.243], [7.786, 0.78, 11.856], [6.818, 10.139, 7.926], [4.544, 0.043, 5.123], [3.061, 1.806, 10.664], [6.096, 2.816, 13.948], [2.839, 0.207, 10.831], [1.239, 8.544, 9.711], [5.759, 1.071, 5.676], [3.595, 9.379, 7.273], [4.306, 5.348, 12.435], [6.663, 2.221, 9.97], [9.48, 6.137, 6.896], [3.185, 2.764, 11.979], [8.721, 3.647, 7.247], [3.735, 7.748, 5.264], [0.278, 8.678, 12.263], [0.486, 8.895, 5.639], [9.884, 2.565, 10.015], [4.888, 9.958, 15.414], [1.92, 6.02, 6.444], [4.563, 8.34, 8.077], [9.684, 2.43, 12.627], [1.916, 9.595, 5.195], [5.223, 4.387, 10.258], [0.292, 7.362, 5.07], [4.073, 9.627, 10.938], [8.549, 1.374, 13.148], [8.717, 0.44, 5.771], [3.476, 9.358, 5.645], [0.119, 4.393, 5.488], [10.071, 3.192, 6.482], [9.999, 3.442, 11.399], [9.642, 1.796, 5.77], [0.574, 0.648, 8.27], [3.749, 8.27, 11.774], [1.804, 2.395, 9.901], [7.519, 2.085, 14.17], [8.234, 5.179, 7.384], [9.344, 7.116, 10.728], [5.866, 0.78, 7.272], [7.004, 6.066, 22.346], [10.465, 5.943, 20.249], [5.255, 7.179, 22.055], [1.941, 4.626, 16.417], [7.003, 4.693, 23.818], [5.063, 4.257, 19.881], [1.757, 3.402, 23.446], [7.241, 8.635, 19.576], [3.506, 4.693, 23.817], [6.858, 0.554, 20.249], [8.755, 8.652, 23.442], [3.179, 9.731, 16.795], [1.758, 9.908, 21.859], [2.101, 3.045, 17.903], [8.394, 3.922, 19.615], [10.462, 3.403, 19.572], [3.504, 6.066, 22.344], [3.504, 9.943, 23.818], [10.505, 0.819, 22.342], [10.505, 4.696, 23.819], [3.505, 2.252, 23.873], [7.005, 7.502, 23.871], [1.613, 9.597, 19.725], [1.756, 4.657, 21.862], [8.866, 7.256, 19.518], [5.028, 7.486, 14.184], [6.551, 6.511, 16.244], [3.338, 3.159, 20.121], [5.755, 3.758, 15.178], [8.753, 4.657, 21.863], [8.755, 3.402, 23.446], [3.388, 5.762, 20.243], [10.505, 2.254, 23.87], [3.504, 7.502, 23.868], [5.255, 1.931, 22.056], [10.505, 7.505, 23.87], [8.836, 9.669, 17.747], [10.43, 3.651, 16.791], [2.13, 8.488, 18.023], [8.753, 9.907, 21.858], [10.276, 8.716, 19.835], [10.688, 0.66, 20.039], [9.194, 6.672, 17.687], [1.974, 0.543, 18.139], [8.754, 7.182, 22.054], [4.877, 3.109, 18.065], [2.833, 0.841, 15.477], [8.688, 10.43, 19.606], [3.492, 0.596, 20.241], [8.775, 1.784, 18.68], [10.67, 1.947, 17.998], [7.005, 0.816, 22.345], [7.435, 9.111, 15.423], [8.679, 5.559, 14.806], [10.504, 9.945, 23.812], [1.756, 8.652, 23.442], [5.255, 9.904, 21.861], [1.756, 1.934, 22.055], [5.729, 4.756, 16.845], [1.525, 4.589, 19.802], [5.256, 4.655, 21.86], [7.006, 2.252, 23.872], [7.006, 9.943, 23.817], [5.256, 8.65, 23.444], [4.712, 8.262, 17.294], [8.755, 1.933, 22.054], [3.505, 0.817, 22.346], [3.521, 6.888, 18.485], [1.755, 7.182, 22.053], [5.413, 9.648, 19.746], [10.504, 6.068, 22.346], [5.256, 3.401, 23.444], [10.368, 0.862, 16.31], [6.722, 3.223, 20.149], [7.547, 5.818, 20.109], [4.606, 0.288, 18.08], [5.913, 8.15, 15.75], [5.301, 5.768, 18.616], [10.333, 8.679, 15.305], [7.8, 4.359, 17.614], [9.281, 0.231, 13.988], [3.78, 8.448, 19.881], [4.944, 1.67, 13.853], [0.889, 4.22, 11.839], [9.284, 5.238, 16.445], [10.33, 6.901, 13.817], [3.512, 1.841, 18.692], [3.785, 5.49, 16.555], [3.318, 7.879, 13.556], [1.835, 5.716, 18.192], [6.262, 3.672, 12.58], [2.58, 4.458, 12.76], [0.585, 5.853, 15.74], [5.351, 0.072, 11.35], [2.528, 8.538, 15.143], [9.203, 9.907, 15.92], [1.039, 10.287, 13.907]]}, "run_times": ["melt and quench of 2 cells with the learned potential PET-MAD, 64 runs (169 atoms): 3,051 to 6,367 s each on 4 vCPUs (AMD EPYC).", "r²SCAN relaxation, 128 runs (169 atoms): 98 to 828 s each on 16 vCPUs (AMD EPYC, Intel Xeon).", "HSE06 single point, 3 runs (169 atoms): 492 to 898 s each on 16 vCPUs (AMD EPYC, Intel Xeon)."]}